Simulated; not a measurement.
{"formula": "YMgCuP2", "space_group": "P3m1", "property": "Seebeck coefficient against doping and temperature", "of": {"carriers": "holes"}, "method": {"name": "Boltzmann equation at a constant relaxation time, on r²SCAN's bands with spin–orbit coupling", "program": "The DFT code and BoltzTraP2 26.3.1", "known_error": "In our tests on 18 doped crystals with gaps under 1 eV in r²SCAN, it missed 76 measured coefficients by 24 μV/K in the median, and nine in ten by under 100."}, "notes": ["BoltzTraP2 interpolated the bands from 469 k-points that symmetry leaves distinct, and misses further points near the edges by about 1 meV.", "The undoped values hang on the gap, and the coefficient above all on the assumption that electrons and holes have the same relaxation time. At 300 K they hold only for a perfect crystal, since a real one's defects can outnumber so few carriers.", "Each mass is that of one parabolic band with as many holes and the same conductivity or Seebeck coefficient. Those are of the holes alone, and count the undoped crystal's own among them.", "The values without an axis are for grains of all orientations side by side.", "While one sign of carrier conducts, the coefficient depends on how the relaxation time changes with energy, and not on its length. The second set of values has scattering in proportion to the density of states, which in doped crystals missed measurements by more, nearly always falling short, and sometimes had the wrong sign.", "The highest power factor is sought among the dopings of 10¹⁷ to 10²¹ per cm³ that give the coefficient the carriers' own sign, and leave the Fermi level within 0.5 eV of the gap.", "Doping only moves the Fermi level in the static crystal's bands, which is crude at 10²¹ per cm³. Phonon drag and polarons are left out, and whether the crystal can be so doped or so heated isn't calculated."], "caution": "Some of these results are doubtful; see the notes after them.", "structure": {"cell": {"a": 4.022, "c": 6.752}, "sites": [["Y", "1a", 0, 0, 0], ["Mg", "1b", "1/3", "2/3", 0.3996], ["Cu", "1c", "2/3", "1/3", 0.6759], ["P", "1b", "1/3", "2/3", 0.767], ["P", "1c", "2/3", "1/3", 0.2575]], "relaxed_in": "r²SCAN", "starting_structure": "a calculated one, made by putting other elements into a structure from the Materials Project or the Crystallography Open Database and relaxing it with the learned potential PET-OMat"}, "values": {"net_doping_per_cm3": [1e+18, 1e+19, 1e+20, 1e+21], "seebeck_coefficient_microvolt_per_K": {"300 K": [440, 247, 88, 27], "600 K": [169, 317, 155, 53], "900 K": [39, 152, 200, 79]}, "seebeck_coefficient_with_scattering_by_density_of_states_microvolt_per_K": {"300 K": [379, 194, 52, 0], "600 K": [291, 270, 102, 6], "900 K": [177, 212, 139, 18]}, "seebeck_coefficient_by_axis_microvolt_per_K": {"a": {"300 K": [440, 247, 88, 27], "600 K": [210, 320, 155, 53], "900 K": [65, 171, 200, 79]}, "c": {"300 K": [439, 247, 89, 23], "600 K": [-15, 299, 157, 51], "900 K": [-75, 54, 198, 82]}}, "conductivity_over_relaxation_time_1e18_per_ohm_m_s": {"300 K": [0.079, 0.79, 7.4, 48], "600 K": [0.22, 0.76, 6.9, 47], "900 K": [1.2, 1.4, 6.4, 45]}, "conductivity_over_relaxation_time_by_axis_1e18_per_ohm_m_s": {"a": {"300 K": [0.1, 1.0, 9.6, 61], "600 K": [0.27, 0.98, 8.9, 60], "900 K": [1.5, 1.8, 8.3, 58]}, "c": {"300 K": [0.032, 0.32, 3.0, 20], "600 K": [0.12, 0.31, 2.8, 19], "900 K": [0.68, 0.7, 2.6, 19]}}, "undoped_seebeck_coefficient_microvolt_per_K": {"300 K": 90, "600 K": 47, "900 K": 24}, "undoped_seebeck_coefficient_with_scattering_by_density_of_states_microvolt_per_K": {"300 K": 428, "600 K": 239, "900 K": 170}, "undoped_seebeck_coefficient_by_axis_microvolt_per_K": {"a": {"300 K": 195, "600 K": 97, "900 K": 50}, "c": {"300 K": -286, "600 K": -149, "900 K": -90}}, "undoped_conductivity_over_relaxation_time_1e18_per_ohm_m_s": {"300 K": 0.0017, "600 K": 0.2, "900 K": 1.2}, "undoped_conductivity_over_relaxation_time_by_axis_1e18_per_ohm_m_s": {"a": {"300 K": 0.002, "600 K": 0.24, "900 K": 1.5}, "c": {"300 K": 0.0011, "600 K": 0.12, "900 K": 0.69}}, "undoped_carriers_of_each_sign_per_cm3": {"300 K": 1.2e+16, "600 K": 1.6e+18, "900 K": 1.1e+19}, "fermi_level_below_the_valence_band_top_eV": {"300 K": [-0.06, 0.0, 0.11, 0.42], "600 K": [-0.15, -0.06, 0.09, 0.41], "900 K": [-0.14, -0.11, 0.05, 0.39]}, "conductivity_mass_in_electron_masses": {"300 K": [0.36, 0.36, 0.38, 0.59], "600 K": [0.38, 0.39, 0.41, 0.61], "900 K": [0.42, 0.43, 0.45, 0.63]}, "seebeck_mass_in_electron_masses": {"300 K": [0.66, 0.66, 0.67, 0.9], "600 K": [0.68, 0.68, 0.69, 0.9], "900 K": [0.71, 0.71, 0.73, 0.92]}, "highest_power_factor_over_relaxation_time_1e10_W_per_m_K2_s": {"300 K": 6.3, "600 K": 17, "900 K": 30}, "doping_at_that_power_factor_per_cm3": {"300 K": 4e+19, "600 K": 1e+20, "900 K": 3e+20}, "seebeck_coefficient_at_that_power_factor_microvolt_per_K": {"300 K": 135, "600 K": 138, "900 K": 128}, "gap_of_these_bands_eV": 0.38}, "ground_state": {"method": "r²SCAN", "program": "dft", "energy_above_hull_meV_per_atom": 0, "magnetic_order": "none"}, "notes_on_the_results": {"notes": ["The undoped crystal's own electrons and holes change the coefficient by 10 μV/K or more up to 10¹⁹ per cm³ at 600 K and up to 10¹⁹ at 900 K, and the second set's often at heavier doping and lower temperature too. Those values hang on the gap, and on giving electrons and holes the same relaxation time. r²SCAN usually makes a gap too narrow. HSE06 gives these bands a gap of 0.77 eV.", "The bands have a gap of 0.38 eV, against a gap of 0.39 eV without spin–orbit coupling.", "Within 0.3 eV of their top, the valence bands have maxima at Γ (one valley, shared by 2 bands).", "The remaining notes are on the crystal's structure and ground state.", "In r²SCAN, a gap as narrow as this crystal's is often half the real one, or less."]}, "run_times": {"this_property": ["r²SCAN+SOC single point with band energies, 3 runs (5 atoms, 243 k-points): from 8 s (bands at 54 k-points) to 14 s (bands at 233 k-points) on 16 vCPUs (AMD EPYC), summing to 33 s.", "r²SCAN+SOC single point with band energies (5 atoms, 243 k-points, bands at 37 k-points): 44 s on 4 vCPUs (Intel Xeon).", "BoltzTraP2, band interpolation and Boltzmann transport (5 atoms, 8 bands, 469 irreducible k-points): 27 s on 4 vCPUs (AMD EPYC).", "BoltzTraP2, band interpolation and search for valleys (5 atoms, 8 bands, 469 irreducible k-points): 25 s on 4 vCPUs (AMD EPYC).", "Together these used 15 vCPU-minutes."]}}